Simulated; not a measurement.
{"formula": "TaB2", "space_group": "P6/mmm", "property": "relaxed structure and ground state", "method": {"name": "vdW-DF-cx", "program": "VASP 6.6.1", "in_general": "The crystal is relaxed with density functional theory in VASP, a plane-wave PAW code, using vdW-DF-cx, a nonlocal van der Waals functional, with spin. DFT starts from a learned potential's guess (PET-MAD or PET-OMat) where that lies near the starting structure, and from the starting structure too where the guess goes far. A few collinear magnetic orders are tried wherever a moment survives, and the relaxation keeps the starting symmetry unless such an order lowers it. All this is at 0 K, for perfectly ordered crystals, without zero-point energy, spin–orbit coupling or a Hubbard U. VASP gives the energies, forces and stresses, and our own optimiser moves the atoms and the cell, with the stress corrected for the finite cutoff."}, "values": {"volume_Å3_per_atom": 9.13, "density_g_per_cm3": 12.29, "formation_energy_eV_per_atom": -0.693, "band_gap_eV": 0.0, "magnetic_order": "none"}, "structure": {"cell": {"a": 3.095, "c": 3.301}, "sites": [["Ta", "1a", 0, 0, 0], ["B", "2d", "1/3", "2/3", 0.5]], "relaxed_in": "vdW-DF-cx", "starting_structure": "a measured one from the Crystallography Open Database", "before_relaxation": {"space_group": "P6/mmm", "cell": {"a": 3.098, "c": 3.24}, "sites": [["Ta", "1a", 0, 0, 0], ["B", "2d", "1/3", "2/3", 0.5]]}}, "measured": ["Measured at an unlisted temperature: a = 3.098 Å and c = 3.240 Å (Rieger et al., Monatshefte für Chemie - Chemical Monthly, 1965; COD 1510838). The relaxed volume is 1.7% larger."], "notes_on_the_results": {"notes": ["Relaxed TaB₂: space group P6/mmm, 3 atoms in the primitive cell, 9.13 Å³ per atom, 12.29 g/cm³", "Neighbours: Ta has 12 B at 2.43 Å and 8 Ta (6 at 3.09 and 2 at 3.30 Å). B has 3 B at 1.79 Å and 6 Ta at 2.43 Å.", "Formation energy: −0.693 eV per atom, from bcc Ta (space group Im-3m) and α-rhombohedral B (space group R-3m).", "Magnetism: no moments. No lower state came from starting with parallel spins.", "Band gap (vdW-DF-cx): none, so it is a metal. The density of states at the Fermi level, averaged over about 0.1 eV, is 0.32 per eV per atom."]}, "run_times": {"this_calculation": ["VASP, vdW-DF-cx single point, 3 runs (3 atoms, light settings): from 16 s (6×6×6 k-mesh, spin-polarised) to 19 s (10×10×10 k-mesh) on 16 vCPUs, summing to 52 s.", "The learned potential PET-OMat, finite-difference Hessian to precondition DFT's relaxation, 2 runs (3 atoms): 10 to 13 s each on 4 vCPUs (AMD EPYC).", "VASP, vdW-DF-cx relaxation, 2 runs (3 atoms, 3 steps): 34 s (900 k-points) and 75 s (4,624 k-points) on 16 vCPUs.", "VASP, vdW-DF-cx single point with band energies (3 atoms, 2,028 k-points, bands at 317 k-points): 20 s on 16 vCPUs (AMD EPYC).", "Together these used 50 vCPU-minutes."]}}